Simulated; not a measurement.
{"formula": "CH3N2ORb", "space_group": "Pbca", "property": "band gap under pressure", "method": {"name": "r²SCAN+rVV10, from cells of slightly less and more volume with the shape and atoms relaxed, at 0 K", "program": "dft", "known_error": "In our tests of r²SCAN on nine mostly stiff crystals without moments, the gap's dE/d ln V was on average 1.0 eV from the measured one and its dE/dP 7 meV per GPa, though a soft crystal's error per GPa can be many times that."}, "notes": ["The remaining notes are on the crystal's structure and ground state.", "The gap in r²SCAN+rVV10 is typically 20 to 30% too narrow, by our tests."], "structure": {"cell": {"a": 7.14, "b": 7.24, "c": 13.843}, "sites": [["Rb", "8c", 0.1013, 0.0397, 0.1887], ["C", "8c", 0.124, 0.2054, 0.4074], ["O", "8c", 0.0284, 0.6243, 0.1188], ["N", "8c", 0.1633, 0.1991, 0.5057], ["N", "8c", 0.2296, 0.2035, 0.8456], ["H", "8c", 0.1127, 0.0858, 0.5411], ["H", "8c", 0.1601, 0.6457, 0.8813], ["H", "8c", 0.2092, 0.7455, 0.5277]], "relaxed_in": "r²SCAN+rVV10", "starting_structure": "a calculated one from the Materials Project"}, "values": {"gap_slope_with_pressure_meV_per_GPa": 152, "gap_slope_with_log_volume_eV": -3.89, "least_direct_gap_slope_with_log_volume_eV": -3.82, "hydrostatic_bulk_modulus_GPa": 25.6}, "ground_state": {"method": "r²SCAN+rVV10", "program": "dft", "energy_above_hull_meV_per_atom": 17, "band_gap_eV": 4.92, "magnetic_order": "none"}, "notes_on_the_results": {"notes": ["With 2% less and more volume (steps of 0.02 in ln V), and the shape and atoms relaxed, the pressure changes by +0.54 and −0.48 GPa, which is a bulk modulus of 25.6 GPa. Each 1% of volume changes a by 0.29%, b by 0.49% and c by 0.22%.", "The r²SCAN+rVV10 gap changes by +78 meV when squeezed and by −77 meV when stretched, so dE/d ln V is −3.89 eV and dE/dP is 151.8 meV per GPa.", "The least direct gap changes by +77 meV when squeezed and by −76 meV when stretched, so its dE/d ln V is −3.82 eV and its dE/dP is 149.4 meV per GPa."]}, "run_times": {"this_property": ["r²SCAN+rVV10 relaxation in a fixed cell, 8 runs (64 atoms, 72 k-points): from 32 s (6 steps) to 2.9 min (7 steps) on 16 vCPUs, summing to 11 min.", "r²SCAN+rVV10 single point with band energies, 3 runs (64 atoms, 18 k-points): from 24 s (bands at 33 k-points) to 41 s (bands at 34 k-points) on 16 vCPUs (Intel Xeon), summing to 1.7 min.", "Together these used 3.4 vCPU-hours."]}}